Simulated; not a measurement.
{"series": "A molecule breaks one of a surface atom's bonds (the etchant: HF; the surface: amorphous Si₃N₄ with 4.3 F and 4.3 NH per nm²; the site: 2; the bond: to *NH (a back bond); the atom's end groups: F; the atom's bonds to the solid: 3)", "what_changes": "the proton's relay", "about": "These values are gathered from the members' own records, and the series may have further members that aren't given here. A pair of members is compared in the methods that have both. The methods disagree on it if two put it in opposite orders, each by more than any stated margin, and it's otherwise too close to tell if one is within that margin. Signs are counted likewise. A percentage is null where the mean size is within the margin. Agreement between methods doesn't show that they're right.", "quantities": [{"quantity": "the barrier from the lowest earlier minimum on the surface to the saddle, in eV", "methods_and_checks": ["Plane-wave PAW DFT on slabs in VASP 6.6.1, with no zero-point terms. A learned potential proposed the structures, r²SCAN+rVV10 converged them, and any other method is a single point on those. Where 17 saddles from the same search were set against experiments, mostly for small molecules on silicon and metals, r²SCAN+rVV10's energy from the gas was off by 0.38 eV on average (70% of their mean size), and too low in 16. Against seven measured activation energies of eliminations from silanes, halodisilanes and germanes in the gas, r²SCAN+rVV10 with zero-point terms was off by 0.18 eV on average (8%), and missed our mark on the changes between like reactions (0.28 eV off, or about 100% of their mean size). On those molecules ωB97M-V (7%) and CCSD(T) (5%) met our marks. The highest step of one atom's removal didn't predict the measured activation energies of eight whole etches of Si and SiO₂, and missed our mark. Three of those, all by halogens or their atoms, had a stage for which no path to a stable product was found, and the other five were off by 0.8 eV on average (about 80%). These checks, and any counts of repeated searches, are from calculations in our DFT code, another code. The quickest 26 of 28 steps that were searched afresh in both codes had the same sort of outcome, though in one a search found only a part of the path. Their r²SCAN+rVV10 barriers and other energies differed by a mean 0.018 eV (under 2%), and by at most 0.05 eV but for two reaction energies (0.13 and 0.28 eV), whose searches probably found different products. The other 2 weren't compared. RPBE has no dispersion term, so can put a state that dispersion binds, as it does a large adsorbed molecule, far too high. The methods' agreement is therefore also counted without it."], "members": [{"member": "HF", "note": "No path was found. The bond may stay as a dative one, so this is an addition across it."}, {"member": "H₂O", "note": "No path was found. The bond may stay as a dative one, so this is an addition across it."}, {"member": "NH₃", "note": "Its own record lists a doubt. The bond may stay as a dative one, so this is an addition across it.", "r²SCAN+rVV10": 0.5, "HSE06-D3(BJ)": 0.61, "rev-vdW-DF2": 0.51, "RPBE": 0.64}, {"member": "none", "note": "Its own record lists a doubt. The bond may stay as a dative one, so this is an addition across it.", "r²SCAN+rVV10": 1.69, "HSE06-D3(BJ)": 1.8, "rev-vdW-DF2": 1.66, "RPBE": 1.84}], "agreement": {"margin": 0.03, "all methods but RPBE": {"on_each_member's_sign": {"agree": 2, "disagree": 0}, "on_each_pair's_order": {"agree": 1, "disagree": 0}}, "all methods": {"on_each_member's_sign": {"agree": 2, "disagree": 0}, "on_each_pair's_order": {"agree": 1, "disagree": 0}}, "HSE06-D3(BJ) against r²SCAN+rVV10": {"on_each_member's_sign": {"agree": 2, "disagree": 0}, "on_each_pair's_order": {"agree": 1, "disagree": 0}, "mean_difference": 0.11, "mean_absolute_difference_as_percent_of_the_mean_size": 10.0, "mean_absolute_difference_in_changes_between_members_as_percent_of_their_mean_size": 0.0}, "rev-vdW-DF2 against r²SCAN+rVV10": {"on_each_member's_sign": {"agree": 2, "disagree": 0}, "on_each_pair's_order": {"agree": 1, "disagree": 0}, "mean_difference": -0.01, "mean_absolute_difference_as_percent_of_the_mean_size": 1.8, "mean_absolute_difference_in_changes_between_members_as_percent_of_their_mean_size": 3.4}, "RPBE against r²SCAN+rVV10": {"on_each_member's_sign": {"agree": 2, "disagree": 0}, "on_each_pair's_order": {"agree": 1, "disagree": 0}, "mean_difference": 0.145, "mean_absolute_difference_as_percent_of_the_mean_size": 13.2, "mean_absolute_difference_in_changes_between_members_as_percent_of_their_mean_size": 0.8}}}, {"quantity": "the saddle's energy from the gas, in eV", "methods_and_checks": ["Plane-wave PAW DFT on slabs in VASP 6.6.1, with no zero-point terms. A learned potential proposed the structures, r²SCAN+rVV10 converged them, and any other method is a single point on those. Where 17 saddles from the same search were set against experiments, mostly for small molecules on silicon and metals, r²SCAN+rVV10's energy from the gas was off by 0.38 eV on average (70% of their mean size), and too low in 16. Against seven measured activation energies of eliminations from silanes, halodisilanes and germanes in the gas, r²SCAN+rVV10 with zero-point terms was off by 0.18 eV on average (8%), and missed our mark on the changes between like reactions (0.28 eV off, or about 100% of their mean size). On those molecules ωB97M-V (7%) and CCSD(T) (5%) met our marks. The highest step of one atom's removal didn't predict the measured activation energies of eight whole etches of Si and SiO₂, and missed our mark. Three of those, all by halogens or their atoms, had a stage for which no path to a stable product was found, and the other five were off by 0.8 eV on average (about 80%). These checks, and any counts of repeated searches, are from calculations in our DFT code, another code. The quickest 26 of 28 steps that were searched afresh in both codes had the same sort of outcome, though in one a search found only a part of the path. Their r²SCAN+rVV10 barriers and other energies differed by a mean 0.018 eV (under 2%), and by at most 0.05 eV but for two reaction energies (0.13 and 0.28 eV), whose searches probably found different products. The other 2 weren't compared. RPBE has no dispersion term, so can put a state that dispersion binds, as it does a large adsorbed molecule, far too high. The methods' agreement is therefore also counted without it."], "members": [{"member": "HF", "note": "No path was found. The bond may stay as a dative one, so this is an addition across it."}, {"member": "H₂O", "note": "No path was found. The bond may stay as a dative one, so this is an addition across it."}, {"member": "NH₃", "note": "Its own record lists a doubt. The bond may stay as a dative one, so this is an addition across it.", "r²SCAN+rVV10": -0.97, "HSE06-D3(BJ)": -0.77, "rev-vdW-DF2": -0.88, "RPBE": -0.13}, {"member": "none", "note": "Its own record lists a doubt. The bond may stay as a dative one, so this is an addition across it.", "r²SCAN+rVV10": 1.19, "HSE06-D3(BJ)": 1.33, "rev-vdW-DF2": 1.19, "RPBE": 1.6}], "agreement": {"margin": 0.03, "all methods but RPBE": {"on_each_member's_sign": {"agree": 2, "disagree": 0}, "on_each_pair's_order": {"agree": 1, "disagree": 0}}, "all methods": {"on_each_member's_sign": {"agree": 2, "disagree": 0}, "on_each_pair's_order": {"agree": 1, "disagree": 0}}, "HSE06-D3(BJ) against r²SCAN+rVV10": {"on_each_member's_sign": {"agree": 2, "disagree": 0}, "on_each_pair's_order": {"agree": 1, "disagree": 0}, "mean_difference": 0.17, "mean_absolute_difference_as_percent_of_the_mean_size": 15.7, "mean_absolute_difference_in_changes_between_members_as_percent_of_their_mean_size": 2.8}, "rev-vdW-DF2 against r²SCAN+rVV10": {"on_each_member's_sign": {"agree": 2, "disagree": 0}, "on_each_pair's_order": {"agree": 1, "disagree": 0}, "mean_difference": 0.045, "mean_absolute_difference_as_percent_of_the_mean_size": 4.2, "mean_absolute_difference_in_changes_between_members_as_percent_of_their_mean_size": 4.2}, "RPBE against r²SCAN+rVV10": {"on_each_member's_sign": {"agree": 2, "disagree": 0}, "on_each_pair's_order": {"agree": 1, "disagree": 0}, "mean_difference": 0.625, "mean_absolute_difference_as_percent_of_the_mean_size": 57.9, "mean_absolute_difference_in_changes_between_members_as_percent_of_their_mean_size": 19.9}}}, {"quantity": "the adsorption energy, in eV"}]}